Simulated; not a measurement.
{"formula": "Eu5Si3", "space_group": "I4/mcm", "property": "electric field gradients and quadrupole couplings", "method": {"name": "r²SCAN", "program": "dft", "known_error": "In our tests on 74 crystals, none a known magnet or with a U, 83 quadrupole couplings lay typically 10% from the measured ones, but small ones can be far off, and in four salts with nearly degenerate d orbitals Fe's Mössbauer splittings were mostly 1.6 to 3 times too large."}, "notes": ["The gradients are for atoms at rest. Vzz is the tensor's principal value of largest size. A coupling is the size of eQVzz/h, for the isotope's tabulated quadrupole moment Q (Stone, IAEA, INDC(NDS)-0833, 2021). A site's number counts its element's sites in the structure's order.", "Spin–orbit coupling is left out, which can move the gradients at and beside Eu. In our tests it moved some heavy elements' by next to nothing, and Bi's in Bi₂Se₃ by over half.", "We haven't compared a gradient at Eu with measurement, so the known error doesn't cover it.", "The gradients are those of the magnetic state, whose order, uneven filling of the orbitals or slight distortion can give a site a gradient or an asymmetry that the structure's symmetry forbids. Where it makes a site's atoms differ, the largest is given. An NQR line leaves out the hyperfine field of that order, which would split it.", "The remaining notes are on the crystal's structure and ground state.", "r²SCAN puts Eu's filled 4f levels too high, which narrows the gap of a compound of divalent Eu or closes it, and its volume can be 5% too small.", "r²SCAN can choose the wrong magnetic order in a metal."], "caution": "Some of these results are doubtful; see the notes after them.", "structure": {"cell": {"a": 7.813, "c": 14.786}, "sites": [["Eu", "4c", 0, 0, 0], ["Eu", "16l", 0.1772, 0.6772, 0.1461], ["Si", "4a", 0, 0, 0.25], ["Si", "8h", 0.3906, 0.8906, 0]], "relaxed_in": "r²SCAN", "starting_structure": "a calculated one from the Materials Project"}, "values": {"sites": {"Eu1": {"Vzz_1e21_V_per_m2": 15.3, "asymmetry": 0.0, "Vzz_axis": "along c", "isotope": "151Eu", "quadrupole_coupling_size_MHz": 335, "highest_NQR_line_MHz": 100}, "Eu2": {"Vzz_1e21_V_per_m2": 6.32, "asymmetry": 0.89, "Vzz_axis": "at 71° to its shortest bond (to Si)", "isotope": "151Eu", "quadrupole_coupling_size_MHz": 138, "highest_NQR_line_MHz": 37.2}, "Si1": {"Vzz_1e21_V_per_m2": 1.02, "asymmetry": 0.0}, "Si2": {"Vzz_1e21_V_per_m2": 2.6, "asymmetry": 0.12}}}, "ground_state": {"method": "r²SCAN", "program": "dft", "energy_above_hull_meV_per_atom": 0, "magnetic_order": "ferromagnetic"}, "notes_on_the_results": {"notes": ["At Si1 and Si2, a coarser mesh of k-points may change the gradient by up to a quarter, or by 0.04 × 10²¹ V/m² where it is small.", "Where the asymmetry is near 1, Vzz's sign and axis say little."]}, "run_times": {"this_property": ["r²SCAN single point with electric field gradients, 2 runs (16 atoms, spin-polarised): 49 s (200 k-points) and 1.8 min (432 k-points) on 16 vCPUs (AMD EPYC)."]}}